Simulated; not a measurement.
{"subject": "InGaZnO₄ with Lu on 25% of the In sites (3.1×10²¹ cm⁻³)", "series": ["Dopants on 25% of the In sites of InGaZnO₄ (3.1×10²¹ cm⁻³)", "Lu on In in InGaZnO₄"], "host": {"name": "InGaZnO₄", "space_group": "R3m", "conventional_vectors_ang": {"a": [-1.655, 2.867, 0.0], "b": [3.311, 0.0, 0.0], "c": [0.0, 0.0, -25.765]}, "about": "Its lattice was relaxed beforehand in our DFT code, with r²SCAN. It's a crystal with its Ga and Zn in separate layers. Real IGZO has those mixed, and in transistors is mostly amorphous.", "conduction_edge_at": "Γ", "valence_edge_at": "0.33 of the way from Γ to Z"}, "cell": {"about": "One neutral dopant in a periodic cell with the undoped lattice, so the dopants form an ordered array, all of them substitutional, with no pairs, clusters or compensating defects. It doesn't show whether so much can be dissolved, or how much of it would be active in a real sample. In particular, one neutral dopant can't form a negative DX centre by taking another's electron.", "formula": "Zn4In3Ga4O16Lu", "nearest_dopants_apart_ang": 6.6, "vectors_ang": [[-3.311, 5.734, 0.0], [6.621, 0.0, 0.0], [0.0, -3.823, -8.588]]}, "structure": {"method": "r²SCAN in VASP 6.6.1 (our patched build), on a k-mesh of 4×4×4, shifted off Γ, with our own optimiser. PBEsol first relaxed 6 starts with no symmetry in a cell of 63 atoms: the dopant on its site, with its neighbours moved out or in, with a bond broken in either of two ways, and shaken. r²SCAN then relaxed the lowest few there, each with the symmetry that it nearly had, and the best once more with no symmetry and a bond stretched. The lowest, and up to three others that might be lower at this concentration, were then relaxed in this cell. A form with less symmetry is taken only if it's lower by about 0.03 eV. In r²SCAN, a dopant whose valence differs from the replaced atom's began with a moment, and unless one is given lost it, or was lower without it. A hybrid's own relaxation, which wasn't run, might trap a carrier that this leaves free.", "site": "In site, beside 6 O", "point_group": "3m", "keeps_the_site's_symmetry": true, "dopant's_move_ang": 0.08, "bonds_ang": ["O 2.197", "O 2.197", "O 2.197", "O 2.219", "O 2.219", "O 2.219"], "the_replaced_atom's_bonds_ang": ["O 2.185", "O 2.185", "O 2.185", "O 2.191", "O 2.191", "O 2.191"], "atoms_near_the_dopant_ang": ["Lu 0.000 0.000 0.000", "O 1.693 -0.978 -1.003", "O -1.693 -0.978 -1.003", "O 0.000 1.955 -1.003", "O 0.000 -1.908 1.134", "O 1.652 0.954 1.134", "O -1.652 0.954 1.134", "O 0.000 0.000 -2.866"]}, "lattice_strain": {"method": "r²SCAN in VASP 6.6.1 (our patched build): the doped cell's stress, less the undoped cell's and corrected for the plane waves' cutoff and the forces left on its atoms, over the host's stiffness. This is the strain that would free the cell, to first order, averaged over the dopant's orientations. It includes the free carriers' own effect. The bands below are at the undoped lattice, and the gap's further change is the undoped host's under this strain, in r²SCAN.", "known_error": "Against measured lattices, for 17 dopants in Si, Ge, diamond, GaAs, GaSb and two oxides, the median error in the strain over the dopants' density was 0.25 Å³, or 9%, with every sign right, which passed our check. In those oxides, Nb's in SrTiO₃ was 1% too large, and Sn's in In₂O₃ 37% too small. It has no layered host.", "mean_linear_strain_percent": 0.142, "by_axis_percent": {"across c": 0.378, "along c": -0.331}, "linear_strain_over_the_dopants'_density_ang3": 0.46, "gap's_further_change_eV": -0.004}, "bands": {"method": "Each method is a self-consistent run in VASP 6.6.1 (our patched build) on the structure above, with a Gaussian smearing of 0.08 eV and no spin–orbit coupling. Our own script unfolds its orbitals by projecting them on the host's Bloch states. A doped cell's band edge is where most of the weight of the host's edge state has gone, so the dopant's own states may lie in the gap beyond it. Where the dopant splits degenerate states, an edge or valley is the mean of those that fold onto one k-point of the cell. Changes are from the same cell with no dopant, and an edge's own shift is against the mean potential at the cores of the host's atoms beyond the dopant's neighbours. A share on an atom is that of the weight within all the atoms' spheres. Carriers count as free where over half of their orbital (or 35%, if that gives a whole number of them) lies on the host's few states nearest the edge, or nearly all on its nearest dozen, and the edge itself holds some. Two filled orbitals that share one such state evenly count as one. The plane waves reach 430 eV, with the PAW files Ga_d_GW, In_d_GW, Lu_3, O_GW and Zn_GW. The array folds host states near the conduction edge onto each other, and the dopant's self-consistent potential mixes them. The scattering potential is the root-mean-square matrix element between those that first become nearly level, about 2.69 eV from the edge and 1.12 Å⁻¹ apart, times the cell's volume. Where a second band is nearly level at the same wavevector, the mean includes the element with it too, which may be zero by symmetry. In the Born approximation the rate of scattering between them goes as its square. It isn't a mobility, and says nothing of scattering between other states. It's left out where the dopant mixes them strongly with further levels.", "known_error": "For 11 isovalent dopants in tetrahedral hosts and In₂O₃, HSE06's change of gap, with the lattice free, always had the measured sign, and a median error of 0.02 eV, or 18% (15 to 34% in the meta-GGAs). It missed our check on the differences between one host's dopants. In our tests on F in ZnO and Al in Si, a cutoff of 620 eV with finer grids moved the meta-GGAs' change of gap, Fermi level and mass by at most 1%. For Al in 54 atoms of Si, a finer k-mesh moved HSE06's by 3%, 1% and under 1%. The array's shape matters. For 147 dopants in two shapes of cell, scaled to one concentration, r²SCAN's change of gap differed by a median of 0.012 eV (28% of it), and for one in ten by over 0.04 eV, or more than its own size. ", "HSE06, a screened hybrid": {"k_mesh": "3×3×3, through Γ", "spin": "It was run without spin.", "outcome": "It gives no free carriers.", "undoped_gap_eV": 2.996, "gap_change_eV": 0.286, "conduction_edge": {"shift_eV": 0.266, "weight_kept_percent": 96, "on_the_dopant_percent": 2.7}, "valence_edge": {"shift_eV": -0.02, "weight_kept_percent": 99, "on_the_dopant_percent": 0.3}, "gap_between_the_cell's_filled_and_empty_bands_at_the_k_points_run_eV": 3.281, "conduction_band_at_the_level_that_one_electron_for_each_dopant_would_reach": {"slope_over_the_undoped_band's": 0.99, "at_each_pair_of_k_points": [0.98, 0.99], "with_only_the_seven_nearest_put_down_to_the_array": 0.98, "with_the_array's_own_slowing": 0.96, "weight_kept_percent": 95, "on_the_dopant_percent": 1.9, "mostly_in_its_shell": "s", "on_the_replaced_atom_when_undoped_percent": 5.7}, "scattering_potential_for_electrons_eV_ang3": 11.0}, "r²SCAN, a meta-GGA": {"k_mesh": "6×6×6, shifted off Γ", "spin": "It was run without spin.", "outcome": "It gives no free carriers.", "undoped_gap_eV": 1.748, "gap_change_eV": 0.282, "conduction_edge": {"shift_eV": 0.264, "weight_kept_percent": 95, "on_the_dopant_percent": 2.7}, "valence_edge": {"shift_eV": -0.017, "weight_kept_percent": 99, "on_the_dopant_percent": 0.2}, "gap_between_the_cell's_filled_and_empty_bands_at_the_k_points_run_eV": 2.029, "conduction_band_at_the_level_that_one_electron_for_each_dopant_would_reach": {"slope_over_the_undoped_band's": 0.99, "at_each_pair_of_k_points": [0.99, 0.99], "with_only_the_seven_nearest_put_down_to_the_array": 0.98, "with_the_array's_own_slowing": 0.95, "weight_kept_percent": 95, "on_the_dopant_percent": 1.8, "mostly_in_its_shell": "s", "on_the_replaced_atom_when_undoped_percent": 6.0}, "scattering_potential_for_electrons_eV_ang3": 11.0}, "TASK, a meta-GGA made for band gaps": {"k_mesh": "6×6×6, shifted off Γ", "spin": "It was run without spin.", "outcome": "It gives no free carriers.", "undoped_gap_eV": 2.669, "gap_change_eV": 0.292, "conduction_edge": {"shift_eV": 0.272, "weight_kept_percent": 95, "on_the_dopant_percent": 2.3}, "valence_edge": {"shift_eV": -0.021, "weight_kept_percent": 99, "on_the_dopant_percent": 0.1}, "gap_between_the_cell's_filled_and_empty_bands_at_the_k_points_run_eV": 2.961, "conduction_band_at_the_level_that_one_electron_for_each_dopant_would_reach": {"slope_over_the_undoped_band's": 0.99, "at_each_pair_of_k_points": [0.99, 0.99], "with_only_the_seven_nearest_put_down_to_the_array": 0.98, "with_the_array's_own_slowing": 0.95, "weight_kept_percent": 95, "on_the_dopant_percent": 1.7, "mostly_in_its_shell": "s", "on_the_replaced_atom_when_undoped_percent": 5.8}, "scattering_potential_for_electrons_eV_ang3": 20.0}, "LAK, a meta-GGA made for gaps and bonding": {"k_mesh": "6×6×6, shifted off Γ", "spin": "It was run without spin.", "outcome": "It gives no free carriers.", "undoped_gap_eV": 1.981, "gap_change_eV": 0.277, "conduction_edge": {"shift_eV": 0.258, "weight_kept_percent": 96, "on_the_dopant_percent": 2.8}, "valence_edge": {"shift_eV": -0.019, "weight_kept_percent": 99, "on_the_dopant_percent": 0.2}, "gap_between_the_cell's_filled_and_empty_bands_at_the_k_points_run_eV": 2.257, "conduction_band_at_the_level_that_one_electron_for_each_dopant_would_reach": {"slope_over_the_undoped_band's": 0.99, "at_each_pair_of_k_points": [0.98, 0.99], "with_only_the_seven_nearest_put_down_to_the_array": 0.98, "with_the_array's_own_slowing": 0.96, "weight_kept_percent": 95, "on_the_dopant_percent": 1.9, "mostly_in_its_shell": "s", "on_the_replaced_atom_when_undoped_percent": 5.9}, "scattering_potential_for_electrons_eV_ang3": 11.0}, "agreement": "The methods agree on the number of free carriers. At the undoped lattice the gap widens in HSE06, r²SCAN, TASK and LAK."}, "run_times": ["PBEsol relaxation of a doped cell in VASP, 6 runs (63 atoms): 435 to 913 s each on 8 vCPUs (AMD EPYC, Intel Xeon).", "r²SCAN relaxation of a doped cell in VASP, 3 runs (63 atoms): 2,242 to 4,941 s each on 32 vCPUs (AMD EPYC).", "r²SCAN relaxation of a doped cell in VASP (28 atoms): 1,052 s on 8 vCPUs (AMD EPYC).", "r²SCAN stress of the doped cell in VASP (28 atoms): 989 s on 16 vCPUs (AMD EPYC).", "r²SCAN stress of the undoped cell in VASP (28 atoms): 1,023 s on 16 vCPUs (AMD EPYC).", "r²SCAN bands of the doped cell in VASP (28 atoms): 452 s on 16 vCPUs (AMD EPYC).", "r²SCAN bands of the undoped cell in VASP (28 atoms): 681 s on 16 vCPUs (AMD EPYC).", "TASK bands of the doped cell in VASP (28 atoms): 718 s on 16 vCPUs (AMD EPYC).", "TASK bands of the undoped cell in VASP (28 atoms): 800 s on 16 vCPUs (Intel Xeon).", "LAK bands of the doped cell in VASP (28 atoms): 501 s on 16 vCPUs (Intel Xeon).", "LAK bands of the undoped cell in VASP (28 atoms): 643 s on 16 vCPUs (AMD EPYC).", "HSE06 bands of the doped cell in VASP (28 atoms): 2,260 s on 32 vCPUs (AMD EPYC).", "HSE06 bands of the undoped cell in VASP (28 atoms): 2,366 s on 32 vCPUs (AMD EPYC)."]}